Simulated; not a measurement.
{"formula": "NaBi2SbO6", "space_group": "R3", "property": "Mössbauer parameters", "of": {"nucleus": "121Sb"}, "method": {"name": "r²SCAN", "program": "dft", "known_error": "In our tests its isomer shifts missed 16 measured ones by 0.5 mm/s on average, and its quadrupole couplings missed 83 measured ones of various elements, three of them Sb's, by 10% in the median."}, "notes": ["The parameters are for atoms at rest. Velocities are for the γ ray of 37.13 keV. The coupling is eQVzz, for the ground level's tabulated quadrupole moment Q of −543 mb (Stone, IAEA, INDC(NDS)-0833, 2021).", "The isomer shift is against InSb, from the density at the nucleus by a straight line that is fitted to the measured shifts of 16 sites. In our tests that line put InSb itself at +0.47 mm/s, and not at zero. How well it ranks similar crystals hasn't been tested.", "Spin–orbit coupling is left out, which can move the gradients at and beside Bi and Sb. In our tests it moved some heavy elements' by next to nothing, and Bi's in Bi₂Se₃ by over half.", "The remaining notes are on the crystal's structure and ground state.", "With spin–orbit coupling a gap in r²SCAN is usually too narrow, so it needn't be nearer the real one than the gap without."], "values": {"sites": {"Sb": {"isomer_shift_mm_per_s": 7.63, "quadrupole_coupling_mm_per_s": -0.77, "Vzz_1e21_V_per_m2": 1.76, "asymmetry": 0, "Vzz_axis": "along c"}}}, "structure": {"cell": {"a": 5.812, "c": 14.586}, "sites": [["Na", "3a", 0, 0, 0], ["Bi", "3a", 0, 0, 0.2204], ["Bi", "3a", 0, 0, 0.7216], ["Sb", "3a", 0, 0, 0.5125], ["O", "9b", 0.0303, 0.7559, 0.6054], ["O", "9b", 0.0843, 0.3387, 0.1132]], "relaxed_in": "r²SCAN", "starting_structure": "a calculated one from the Alexandria database"}, "ground_state": {"method": "r²SCAN", "program": "dft", "energy_above_hull_meV_per_atom": 28, "magnetic_order": "none"}, "notes_on_the_results": {"notes": ["By Löwdin's projections, Sb's valence shell holds 1.02 s and 1.81 p electrons, of which the p orbital along the axis of Vzz holds 0.59 electrons, and the two across it 0.61 each on average. These counts move charge from anions to cations, so they compare only between sites with like neighbours, and to about 0.03 electron. In our tests an imbalance of under 0.2 electron followed the gradient poorly. In a few test crystals an s electron was worth about −19 mm/s of shift, and a p electron +1.", "The remaining notes are on the crystal's structure and ground state.", "Without spin–orbit coupling, a wide gap in r²SCAN of an oxide of Bi is typically within about 10% of the measured edge of absorption."]}, "run_times": {"this_property": ["r²SCAN single point with electric field gradients (10 atoms, 320 k-points): 24 s on 4 vCPUs (Intel Xeon).", "r²SCAN single point (10 atoms, 320 k-points): 22 s on 4 vCPUs (Intel Xeon).", "Together these used 3.1 vCPU-minutes."]}}